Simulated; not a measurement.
{"formula": "KCuO", "space_group": "I4/mmm", "property": "effective masses", "method": {"name": "r²SCAN without spin–orbit coupling or phonons, as the bare bands' conductivity masses, averaged over each edge's carriers at 300 K", "program": "The DFT code and BoltzTraP2 26.3.1"}, "notes": ["A carrier's mass is the harmonic mean over directions.", "The distance to the next band is the least at one k-point, among the states within 0.1 eV of the edge.", "Coordinates of k are in the reciprocal axes of the conventional cell.", "The remaining notes are on the crystal's structure and ground state.", "r²SCAN puts Cu's and Ag's filled d levels too high, so such a compound's gap is typically 0.8 to 1.5 eV too narrow, and can close."], "caution": "Some of these results are doubtful; see the notes after them.", "values": {"electron_mass_mₑ": 0.69, "electron_masses_by_direction_mₑ": {"in the ab plane": 0.48, "along c": 5.0}, "electron_density_of_states_mass_mₑ": 1.0, "effective_density_of_conduction_states_at_300_K_per_cm3": 2.5e+19, "conduction_bottom_at": "Γ", "distance_to_the_next_conduction_band_eV": 0.72, "hole_mass_mₑ": 7.6, "hole_masses_by_direction_mₑ": {"in the ab plane": 21, "along c": 3.4}, "hole_density_of_states_mass_mₑ": 7.6, "effective_density_of_valence_states_at_300_K_per_cm3": 5.2e+20, "valence_top_at": "zone-boundary point k = (1, 0, 0)", "distance_to_the_next_valence_band_eV": 0.19}, "structure": {"cell": {"a": 9.247, "c": 5.486}, "sites": [["K", "8i", 0.3105, 0, 0], ["Cu", "8h", 0.3608, 0.3608, 0], ["O", "8j", 0.2218, 0.5, 0]], "relaxed_in": "r²SCAN", "starting_structure": "a calculated one from the Materials Project"}, "ground_state": {"method": "r²SCAN", "program": "dft", "energy_above_hull_meV_per_atom": 0, "magnetic_order": "none"}, "notes_on_the_results": {"notes": ["The gap of these bands, 1.60 eV, is well under HSE06's with spin–orbit coupling, 2.89, so their edges may be other states than the real ones, or have other shapes.", "The remaining notes are on the crystal's structure and ground state.", "The crystal's relaxation began in space group I-4m2 with 12 atoms in the primitive cell, and ended within 0.03 Å of the higher symmetry of space group I4/mmm."], "on_the_method": {"known_error": "We have no test on bands as narrow as its holes', whose masses depend strongly on the functional, and whose real carriers often hop as small polarons."}}, "run_times": {"this_property": ["r²SCAN single point with band energies, 2 runs (12 atoms, 45 k-points): 9 s (bands at 3 k-points) and 21 s (bands at 36 k-points) on 4 vCPUs (AMD EPYC).", "r²SCAN single point with band energies, 4 runs (12 atoms, 45 k-points): from 13 s (bands at 127 k-points) to 28 s (bands at 320 k-points) on 16 vCPUs (AMD EPYC), summing to 85 s.", "BoltzTraP2, band interpolation and Boltzmann transport (12 atoms, 5 bands, 274 irreducible k-points): 11 s on 4 vCPUs (Intel Xeon).", "Together these used 25 vCPU-minutes."]}}